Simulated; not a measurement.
{"material": "amorphous Ta₂O₅", "defect": "Lu in place of Ta", "method": "These results are calculated by density functional theory, in the hybrid HSE06 unless a key names another functional. The film is modelled by 6 periodic cells, with no surface, which were chosen from 8 for a low energy and a wide gap. First the learned potential PET-MAD-S 1.6 quenched them from the melt at about 70 K/ps, with springs to keep hot anions from pairing. r²SCAN then aged each by keeping whichever of over 100 local disturbances lowered it, and r²SCAN+rVV10 relaxed it to zero stress. Plain r²SCAN then relaxed its atoms once more. Each site is a random Ta atom of a cell. The film only relaxes about the defect, and isn't melted or annealed with it, so an impurity that was there during growth may be bonded otherwise. Our plane-wave PAW DFT code relaxed each charge at fixed volume and spin, first in r²SCAN (500 eV) from distorted starts and from the neighbouring charges' structures, and then in HSE06 (450 eV) from the best of those, at Γ. Spin–orbit coupling and zero-point motion are left out. Charged cells have Kumagai and Oba's correction, and vertical levels that of Gake et al., both in our own code, with the film's dielectric constants from perturbation theory in r²SCAN, at Γ in one to three of its cells.", "known_error": "In our tests, mostly on vacancies, H and main-group guests in oxides and nitrides, a site's thermodynamic level in HSE06 moved by 0.05 eV in VASP at the same structures (root mean square), by 0.2 in a cell four times as large, and by 0.2 with 60% more starts, which moved a mean of six sites by 0.1. Most hardly moved, and a few by 1 eV or more. Those starts moved HSE06's vertical levels by 0.4 eV, and formation energies in both HSE06 and r²SCAN by 0.2, apart from two sites in Si₃N₄. Where we compared them, HSE06's gaps of such cells lay from about 1.5 eV under measured ones (SiO₂ and AlN) to about 1 over (Nb₂O₅), so whether a level near an edge is in a real film's gap isn't settled.", "check_against_measurements": "In HSE06, eleven vertical levels in amorphous oxides were 0.9 eV from measured absorption, photoemission and detrapping energies (root mean square), which misses our bar of 0.6, though an absorption also has the attraction that these leave out. The error in a change was 1.2 eV, against 2.1 for predicting none. HSE06's thermodynamic levels in two silicate glasses failed against redox potentials in melts: under 80% of pairs were in order, and changes were worse than predicting none. A melt compensates each charge and these cells don't, and the errors follow the defect's charge, by about 1 eV for each unit.", "definitions": "A level is the Fermi level at which two relaxed charges are equal in energy, whatever barrier lies between them. A vertical level keeps the atoms of its first charge, and has no attraction between electron and hole. Each method's edges are its own highest filled and lowest empty levels of the same cell with nothing added. They can be tail states, and they and the film's own traps can lie on the miscoordinated atoms that a fast quench leaves. U is the level at which a charge gains an electron less that at which it loses one. It is given only at sites where every carrier is on or beside the defect, and the spin on the Lu changes in both steps with no bond between anions made or broken, so its mean needn't be the difference of the mean levels. A carrier counts as spread if under about half of it lies in a sphere of 15 atoms' volume. So small a cell can't hold a shallow, hydrogen-like state. A state with no unpaired electron is spin-restricted. Each method has its own state of each charge, which is the lowest that it found, except that one with a spread carrier has to be 0.7 eV lower to count, and one with a carrier trapped elsewhere 0.5 eV. Charges that weren't tried can be lower, as the film itself can trap further carriers. A bond is any contact within 0.45 Å of the covalent radii's sum that no third atom bridges at over 80°. Formation energies have the Fermi level at the method's own valence edge, and exchange atoms with hcp Lu and bcc Ta. They leave out what the glass itself gained, where undoing the defect shows a gain. If the Lu held all the change, its formal valence would be the charge plus 5. An atom's spin or share is that in its Voronoi cell.", "charges_tried": ["0", "−1", "−2"], "site": "2 of 6", "place_angstrom": [0.33, 6.09, 7.58], "bonds_of_the_Ta_that_was_there_in_r2scan": "O at 1.91, O at 2.01, O at 2.03, O at 2.04, O at 2.07, O at 2.13, O at 2.15 Å", "the_host_cells_atoms_by_number_of_bonds_in_r2scan": {"O": {"2": 39, "3": 36}, "Ta": {"5": 3, "6": 19, "7": 7, "8": 1}}, "structure_before_relaxing_made_from_the_r2scan_host": {"lattice_angstrom": [[10.972, 0.326, 0.178], [0.326, 10.692, 0.306], [0.178, 0.302, 11.403]], "positions_angstrom": {"O1": [9.12, 1.11, 5.41], "O2": [6.64, 9.66, 9.04], "O3": [6.94, 6.23, 7.43], "O4": [2.41, 11.3, 6.2], "O5": [-0.69, 6.85, 5.86], "O6": [0.71, 10.57, 8.87], "O7": [4.7, 2.61, 10.35], "O8": [5.0, 7.22, 8.99], "O9": [5.05, 10.96, 4.93], "O10": [4.13, 5.21, 5.41], "O11": [1.78, 2.2, 9.85], "O12": [7.24, 2.14, 0.61], "O13": [6.12, 8.64, 3.87], "O14": [2.3, 6.56, 7.61], "O15": [3.1, 6.68, 10.69], "O16": [1.21, -0.17, 0.06], "O17": [9.2, 5.9, 4.28], "O18": [11.85, 8.94, 10.78], "O19": [10.72, 2.73, 11.84], "O20": [6.11, 3.66, 3.48], "O21": [3.36, 7.73, 4.37], "O22": [10.75, 1.38, 3.61], "O23": [0.74, 7.41, 3.54], "O24": [1.09, 4.45, 0.43], "O25": [10.9, 8.22, 8.24], "O26": [6.83, 5.93, 4.72], "O27": [7.34, 10.65, 6.46], "O28": [9.76, 2.86, 9.66], "O29": [2.49, 4.42, 9.53], "O30": [5.36, 8.13, 11.57], "O31": [5.08, 6.54, 2.51], "O32": [4.83, 9.87, 7.11], "O33": [9.37, 0.71, 1.64], "O34": [8.5, 4.32, 6.14], "O35": [7.92, 8.31, 6.05], "O36": [9.06, 9.84, 4.25], "O37": [0.17, 4.16, 8.31], "O38": [1.68, 2.04, 1.8], "O39": [10.62, 2.53, 6.91], "O40": [9.73, 5.13, 11.0], "O41": [7.64, 4.14, 8.94], "O42": [5.32, 7.67, 6.09], "O43": [-1.21, 10.54, 10.7], "O44": [2.3, 7.06, 1.43], "O45": [9.37, 5.84, 7.84], "O46": [1.03, 5.11, 5.94], "O47": [9.27, 8.24, 10.52], "O48": [0.05, 4.51, 2.79], "O49": [8.17, 2.11, 7.61], "O50": [3.13, 0.96, 8.37], "O51": [4.05, 9.06, 2.14], "O52": [7.53, 6.54, 10.31], "O53": [1.52, 9.93, 2.88], "O54": [2.13, 5.14, 3.78], "O55": [3.35, 3.11, 3.4], "O56": [2.87, 3.1, 7.06], "O57": [10.34, 6.9, 1.13], "O58": [4.72, 1.64, 1.7], "O59": [1.23, 2.74, 4.7], "O60": [5.44, 5.37, 10.97], "O61": [3.26, 9.29, 9.56], "O62": [6.61, 10.23, 1.36], "O63": [3.38, 4.55, 1.39], "O64": [5.05, 10.72, 10.9], "O65": [4.38, 2.5, 5.35], "O66": [4.72, 4.62, 8.47], "O67": [7.19, 1.25, 9.94], "O68": [7.52, 7.62, 1.45], "O69": [7.94, 5.13, 1.75], "O70": [11.21, 10.17, 6.13], "O71": [0.66, 6.06, 9.71], "O72": [6.82, 1.14, 3.43], "O73": [8.72, 3.01, 3.49], "O74": [9.09, 10.19, 8.16], "O75": [5.35, 1.66, 7.69], "Ta76": [2.46, 8.34, 2.86], "Ta77": [4.45, 6.31, 12.17], "Ta78": [7.82, 4.61, 3.48], "Ta79": [5.12, 9.08, 9.89], "Ta80": [0.24, 5.82, 4.24], "Ta81": [2.77, 3.79, 5.21], "Ta82": [5.98, 8.61, 1.94], "Ta83": [0.95, 6.64, -0.04], "Ta84": [8.39, 6.34, 6.15], "Ta85": [1.78, 3.88, 2.24], "Ta86": [0.42, 0.71, 1.55], "Ta87": [5.6, 1.16, 0.05], "Ta88": [11.29, 4.23, 10.46], "Ta89": [8.83, 1.56, -0.27], "Ta90": [9.37, 9.85, 6.15], "Ta91": [8.78, 6.74, 11.74], "Ta92": [8.68, 1.03, 3.46], "Ta93": [0.26, 1.14, 5.36], "Ta94": [10.26, 9.46, 9.58], "Ta95": [5.11, 2.06, 3.51], "Ta96": [3.45, 2.87, 8.94], "Ta97": [7.32, 11.47, 8.37], "Ta98": [3.45, 6.04, 8.92], "Ta99": [6.5, 5.53, 9.11], "Ta100": [6.09, 9.38, 5.7], "Ta101": [3.84, 0.93, 6.44], "Ta102": [4.97, 6.63, 4.59], "Ta103": [2.15, 10.82, 9.91], "Ta104": [9.28, 3.69, 7.79], "Lu105": [0.33, 6.09, 7.58]}}, "gap_in_hse06_ev": 4.84, "gap_in_r2scan_ev": 3.73, "levels": [{"charges": "0/−1", "above_valence_edge_in_hse06_ev": 2.45, "below_conduction_edge_in_hse06_ev": 2.4, "above_valence_edge_in_r2scan_ev": 1.49, "notes_on_hse06": ["Here the spin changes on the atoms beside the Lu, and hardly on the Lu itself."]}, {"charges": "−1/−2", "above_valence_edge_in_hse06_ev": 1.07, "below_conduction_edge_in_hse06_ev": 3.77, "above_valence_edge_in_r2scan_ev": 0.36, "notes_on_hse06": ["Here the spin changes on the atoms beside the Lu, and hardly on the Lu itself."]}, {"charges": "0/−2", "above_valence_edge_in_hse06_ev": 1.76, "below_conduction_edge_in_hse06_ev": 3.08, "above_valence_edge_in_r2scan_ev": 0.92}], "vertical_levels": [{"from_charge": "−1", "to_charge": "0", "above_valence_edge_in_hse06_ev": 0.01, "below_conduction_edge_in_hse06_ev": 4.83}, {"from_charge": "−1", "to_charge": "−2", "above_valence_edge_in_hse06_ev": 3.74, "below_conduction_edge_in_hse06_ev": 1.11}], "states_in_hse06": [{"charge": "0", "unpaired_electrons": 0, "carriers": "on or beside the defect", "lowest_of_the_charges_tried_at_fermi_levels": "below 1.76 eV", "formation_energy_in_r2scan_ev": 1.49, "bonds_of_the_added_Lu": "O at 2.17, O at 2.18, O at 2.18, O at 2.25, O at 2.29, O at 2.29, O at 2.31, O at 2.92 Å", "new_bonds_between_anions": ["O25–O45 at 1.45 Å"], "other_minima": [{"uncorrected_energy_over_this_in_hse06_ev": 0.17, "unpaired_electrons": 0}], "unpaired_electrons_tried_in_either_method": [0, 2], "starts": {"HSE06": 3, "r²SCAN": 17}, "largest_force_ev_per_angstrom": 0.023, "relaxed_positions_of_atoms_that_moved_over_0.15_angstrom": {"O3": [7.09, 6.16, 7.42], "O5": [-0.66, 6.78, 5.6], "O14": [2.45, 6.78, 7.64], "O17": [9.19, 5.71, 4.24], "O23": [0.79, 7.3, 3.42], "O25": [10.14, 8.36, 7.9], "O28": [9.76, 2.72, 9.77], "O29": [2.47, 4.47, 9.33], "O34": [9.15, 4.79, 6.69], "O37": [-0.06, 4.16, 8.42], "O39": [10.68, 2.33, 7.06], "O41": [7.78, 4.18, 9.03], "O43": [-1.32, 10.51, 10.83], "O45": [9.28, 7.19, 8.0], "O46": [1.2, 5.02, 5.78], "O48": [0.1, 4.37, 2.75], "O49": [7.95, 2.24, 7.41], "O54": [2.2, 5.09, 3.65], "O59": [1.28, 2.62, 4.79], "O74": [9.07, 10.5, 8.28], "Ta84": [8.43, 6.48, 6.04], "Ta89": [8.77, 1.57, -0.1], "Ta90": [9.35, 9.86, 6.33], "Ta94": [10.15, 9.59, 9.7], "Ta104": [9.34, 3.4, 7.94]}}, {"charge": "−1", "unpaired_electrons": 1, "carriers": "on or beside the defect", "formation_energy_in_r2scan_ev": 2.98, "correction_included_in_hse06_ev": 0.01, "bonds_of_the_added_Lu": "O at 2.19, O at 2.21, O at 2.23, O at 2.25, O at 2.26, O at 2.26, O at 2.29 Å", "atoms_with_most_spin": [{"atom": "O45", "spin": 0.81, "from_the_added_atom_angstrom": 2.3, "bonds": "Ta at 2.04, Lu at 2.26 Å"}], "other_minima": [{"uncorrected_energy_over_this_in_hse06_ev": -0.09, "unpaired_electrons": 1, "carriers": "some trapped elsewhere in the film"}], "unpaired_electrons_tried_in_either_method": [1], "starts": {"HSE06": 4, "r²SCAN": 13}, "largest_force_ev_per_angstrom": 0.03, "relaxed_positions_of_atoms_that_moved_over_0.15_angstrom": {"O3": [6.93, 6.05, 7.34], "O5": [-0.71, 6.81, 5.63], "O14": [2.46, 6.79, 7.64], "O25": [10.47, 8.62, 7.92], "O29": [2.43, 4.47, 9.34], "O34": [9.02, 4.63, 6.52], "O36": [9.09, 9.85, 4.43], "O37": [-0.11, 4.23, 8.38], "O39": [10.71, 2.33, 7.06], "O41": [7.79, 4.19, 9.02], "O45": [9.1, 6.77, 7.94], "O46": [1.18, 5.06, 5.8], "O49": [7.96, 2.22, 7.45], "O74": [9.06, 10.5, 8.28], "Ta90": [9.46, 9.8, 6.4], "Ta92": [8.68, 0.97, 3.61], "Ta104": [9.35, 3.41, 7.89]}}, {"charge": "−2", "unpaired_electrons": 0, "lowest_of_the_charges_tried_at_fermi_levels": "above 1.76 eV", "formation_energy_in_r2scan_ev": 3.34, "correction_included_in_hse06_ev": 0.11, "bonds_of_the_added_Lu": "O at 2.17, O at 2.18, O at 2.23, O at 2.23, O at 2.27, O at 2.27, O at 2.30 Å", "unpaired_electrons_tried_in_either_method": [0], "starts": {"HSE06": 2, "r²SCAN": 10}, "largest_force_ev_per_angstrom": 0.025, "relaxed_positions_of_atoms_that_moved_over_0.15_angstrom": {"O5": [-0.73, 6.85, 5.65], "O14": [2.49, 6.78, 7.61], "O25": [10.39, 8.53, 7.97], "O36": [9.11, 9.78, 4.44], "O45": [9.33, 5.78, 7.71], "O46": [1.14, 5.06, 5.78], "O49": [8.05, 2.24, 7.55], "O74": [9.06, 10.46, 8.27], "Ta90": [9.46, 9.74, 6.41], "Ta92": [8.69, 0.9, 3.59]}}]}